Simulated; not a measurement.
{"formula": "RuAl", "space_group": "Pm-3m", "property": "relaxed structure and ground state", "method": {"name": "r²SCAN", "program": "dft", "in_general": "The crystal is relaxed with density functional theory in a plane-wave PAW code, using r²SCAN, a meta-GGA functional, with spin. DFT starts from a learned potential's guess (PET-MAD or PET-OMat) where that lies near the starting structure, and from the starting structure too where the guess goes far. A few collinear magnetic orders are tried wherever a moment survives, and the relaxation keeps the starting symmetry unless such an order lowers it. All this is at 0 K, for perfectly ordered crystals, without zero-point energy, spin–orbit coupling, a Hubbard U or long-range dispersion forces."}, "values": {"volume_Å3_per_atom": 13.26, "density_g_per_cm3": 8.02, "formation_energy_eV_per_atom": -0.712, "cohesive_energy_eV_per_atom": 5.66, "band_gap_eV": 0.0, "magnetic_order": "none"}, "structure": {"cell": {"a": 2.982}, "sites": [["Ru", "1a", 0, 0, 0], ["Al", "1b", 0.5, 0.5, 0.5]], "relaxed_in": "r²SCAN", "starting_structure": "a measured one from the Crystallography Open Database", "before_relaxation": {"space_group": "Pm-3m", "cell": {"a": 2.992}, "sites": [["Ru", "1a", 0, 0, 0], ["Al", "1b", 0.5, 0.5, 0.5]]}}, "measured": ["Measured at an unlisted temperature: a = 2.992 Å (Acta Metallurgica 41, 863, 1993; COD 1527371). The relaxed volume is 1.0% smaller."], "notes_on_the_results": {"notes": ["Relaxed RuAl: space group Pm-3m, 2 atoms in the primitive cell, 13.26 Å³ per atom, 8.02 g/cm³", "Neighbours: Ru has 8 Al at 2.58 Å and 6 Ru at 2.98 Å. Al has 8 Ru at 2.58 Å and 6 Al at 2.98 Å.", "Formation energy: −0.712 eV per atom, from hcp Ru (space group P6_3/mmc) and fcc Al (space group Fm-3m).", "Cohesive energy: 5.66 eV per atom, from free atoms. The elements' own are Ru 6.30, Al 3.59. The calculated values leave out spin–orbit coupling.", "Magnetism: no moments. No lower state came from starting with parallel or opposed spins.", "Band gap (r²SCAN): none, so it is a metal. The density of states at the Fermi level, averaged over about 0.1 eV, is 0.77 per eV per atom."]}, "run_times": {"this_calculation": ["r²SCAN single point, 8 runs: from 1 s (2 atoms, 2,048 k-points, light settings) to 11 s (2 atoms, 2,048 k-points, spin-polarised, light settings) on 4 vCPUs, summing to 43 s.", "r²SCAN relaxation, 2 runs (2 atoms): 6 s (3,456 k-points, 4 steps) and 16 s (8,788 k-points, 3 steps) on 4 vCPUs.", "r²SCAN single point with band energies (2 atoms, 13×13×13 k-mesh, bands at 288 k-points): 5 s on 4 vCPUs (Intel Xeon).", "Together these used 4.7 vCPU-minutes."]}}